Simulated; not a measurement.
{"material": "amorphous Hf₈₄La₁₆ oxynitride with 49% N", "family": "amorphous high-κ oxides", "design": {"base": "Hf", "second": "La", "second_percent": 16, "third": null, "third_percent": 0, "fourth": null, "fourth_percent": 0, "nitrogen": 49}, "nominal_atomic_percent": {"Hf": 33.04, "La": 6.29, "N": 29.73, "O": 30.94}, "method": "One cell of this glass, which learned potentials quenched from the melt and DFT then relaxed. One cell's values scatter about the glass's. Springs kept the hot anions from pairing. So fast a quench leaves more disorder than a real glass has, and the composition may really crystallise or unmix. VASP then calculated the cells in r²SCAN+rVV10 at one k-point, without spin. A cell counts as relaxed if no force is over 0.15 eV/Å. A learned potential proposes how the ions follow a strain or a field, and directions in which it slides are pinned. That can leave one cell's modulus a fifth too high. The moduli are Voigt's averages, an upper bound. Neighbours are counted within 1.32 times the cation's usual distance to its three nearest anions, and their means are over the cations. The mean bond length averages each kind of bond's median. The formation energy is from the elements' crystals and molecules, whose runs had their own cutoff and k-meshes, with no correction. The electrons' responses are plain r²SCAN's. The spectrum is of independent electrons on a finer mesh, with the empty bands raised by HSE06's shift. Tauc's line is fitted where α is 30,000 to 200,000 per cm, and no gap is given where it ends well below the cells' lowest transitions. The index is at 633 nm, from ε∞ in a finite field, with that spectrum's dispersion.", "check_against_measurements": {"summary": "Against measurements on dense films and bulk glasses of oxides and oxynitrides, this method's mean error, and its root-mean-square error in a change, were: density 1% low and 5% (45 cases); Young's modulus 18% low and 21% (29 cases); index 1% high and 3% (34 cases); dielectric constant κ 3% low and 37% (76 cases); Tauc gap 13% low and 23% (31 cases, and 1 with no value). Over amorphous materials of all sorts, they were 1% high and 2% for 50 bond lengths, and 1% high and 13% for 53 coordination numbers. No formation energy or thermal conductivity was compared.", "properties": {"density": {"bar": "met", "least_change_taken_as_resolved": "12%"}, "Young's modulus": {"bar": "missed, with an error in a change of 21% (23% among films), against a bar of 11% and 64% for predicting no change", "least_change_taken_as_resolved": "26%"}, "refractive index": {"bar": "missed, with an error in a change of 4.1% among films, against a bar of 3.5% and 19% for predicting no change", "least_change_taken_as_resolved": "7%"}, "dielectric constant κ": {"bar": "missed, with an error in a change of 37% (45% among films), against a bar of 15% and 90% for predicting no change", "least_change_taken_as_resolved": "57%"}, "Tauc gap": {"bar": "missed, with an error in a change of 23%, against a bar of 9% and 39% for predicting no change", "least_change_taken_as_resolved": "26%"}, "mean bond length": {"bar": "missed, with an error in a change of 2.7% among films, against a bar of 2% and 22% for predicting no change", "least_change_taken_as_resolved": "4%"}, "mean coordination number": {"bar": "missed, with an error in a change of 13% (15% among films), against a bar of 10% and 69% for predicting no change", "least_change_taken_as_resolved": "17%"}}}, "atoms_in_the_cell": {"Hf": 34, "La": 7, "N": 31, "O": 32}, "density_g_per_cm3": 9.104, "youngs_modulus_gpa": 139.543, "mean_coordination": 5.78, "mean_bond_length_angstrom": 2.208, "formation_energy_ev_per_atom": -2.703, "bulk_modulus_gpa": 132.701, "shear_modulus_gpa": 52.668, "failures": [], "structure_from_the_learned_potential": {"cubic_cell_side_angstrom": 11.33, "positions_angstrom": {"Hf": [[1.805, 4.167, 2.91], [2.757, 6.81, 11.0], [11.086, 1.027, 1.698], [0.134, 9.548, 7.448], [4.29, 5.583, 4.953], [2.145, 10.647, 2.991], [6.785, 1.041, 9.281], [7.858, 10.592, 6.548], [2.399, 3.44, 6.11], [5.382, 10.865, 3.326], [8.936, 7.5, 7.267], [5.462, 3.001, 7.069], [10.6, 6.961, 10.454], [2.884, 1.413, 0.676], [4.634, 0.212, 6.031], [7.749, 1.732, 3.905], [6.816, 5.175, 2.653], [0.663, 7.089, 2.037], [1.086, 3.849, 11.12], [10.279, 9.695, 4.327], [3.05, 6.069, 7.882], [8.885, 7.483, 2.449], [4.356, 3.688, 10.376], [8.044, 10.514, 1.265], [11.179, 4.541, 7.842], [6.112, 8.055, 5.638], [4.452, 7.942, 2.14], [8.187, 4.913, 5.513], [5.036, 10.155, 11.278], [2.918, 8.386, 4.892], [4.595, 8.696, 8.292], [0.366, 6.543, 5.254], [4.779, 2.51, 2.912], [1.852, 9.814, 10.911]], "La": [[10.773, 1.731, 5.462], [9.745, 4.197, 1.762], [10.294, 1.281, 9.375], [6.63, 6.705, 11.119], [8.102, 9.305, 9.636], [2.55, 0.967, 8.564], [7.98, 4.312, 9.177]], "N": [[1.278, 2.61, 1.704], [6.967, 8.826, 7.487], [3.847, 0.617, 2.417], [4.763, 7.493, 4.101], [1.063, 8.465, 5.954], [4.092, 4.568, 6.798], [5.741, 1.349, 4.557], [7.125, 4.136, 7.078], [3.636, 3.913, 3.9], [10.128, 6.594, 1.093], [3.585, 1.815, 6.53], [6.856, 11.031, 10.837], [0.932, 7.895, 11.306], [2.403, 2.591, 10.286], [0.226, 11.197, 3.628], [2.352, 8.554, 2.826], [9.607, 9.286, 6.351], [2.998, 7.781, 9.118], [10.693, 7.827, 3.629], [3.61, 10.35, 4.641], [3.47, 11.233, 10.589], [1.371, 11.121, 1.051], [5.27, 2.427, 9.027], [1.73, 5.427, 1.136], [9.982, 5.814, 6.535], [5.672, 9.553, 1.798], [1.428, 5.45, 6.849], [4.407, 2.935, 0.925], [4.357, 7.405, 6.665], [11.167, 5.134, 9.806], [8.587, 5.546, 3.378]], "O": [[0.93, 10.436, 9.245], [8.734, 9.533, 3.018], [9.592, 1.938, 2.74], [2.912, 5.146, 9.767], [8.5, 11.25, 8.405], [6.394, 0.751, 7.172], [2.329, 6.327, 4.511], [3.495, 8.72, 0.342], [8.816, 3.088, 4.993], [6.747, 3.127, 2.769], [8.792, 0.27, 5.039], [7.098, 0.42, 2.487], [0.216, 5.37, 3.385], [1.091, 2.834, 7.513], [7.697, 4.841, 0.781], [8.188, 2.164, 9.941], [5.766, 5.061, 9.879], [6.719, 7.126, 2.147], [8.51, 6.797, 9.304], [4.447, 6.399, 0.829], [5.699, 8.691, 10.009], [0.022, 0.161, 7.07], [9.724, 11.299, 0.534], [9.857, 3.03, 7.911], [6.353, 10.008, 5.122], [4.033, 10.479, 7.694], [8.351, 8.601, 0.537], [10.758, 2.595, 11.28], [6.205, 5.104, 4.639], [10.412, 8.319, 8.749], [1.076, 3.156, 4.631], [7.772, 7.015, 5.644]]}}, "structure_relaxed_by_dft": {"cubic_cell_side_angstrom": 11.336, "positions_angstrom": {"Hf": [[1.825, 4.175, 2.91], [2.773, 6.807, 11.048], [11.107, 1.042, 1.664], [0.14, 9.538, 7.451], [4.307, 5.588, 4.982], [2.144, 10.651, 2.991], [6.803, 1.034, 9.308], [7.835, 10.608, 6.56], [2.381, 3.446, 6.111], [5.423, 10.893, 3.345], [8.922, 7.52, 7.273], [5.476, 2.982, 7.011], [10.604, 6.961, 10.45], [2.914, 1.407, 0.661], [4.592, 0.187, 6.047], [7.778, 1.762, 3.917], [6.792, 5.172, 2.624], [0.647, 7.095, 2.046], [1.14, 3.87, 11.111], [10.269, 9.715, 4.335], [3.057, 6.033, 7.924], [8.877, 7.491, 2.451], [4.365, 3.691, 10.349], [8.062, 10.537, 1.287], [11.166, 4.54, 7.858], [6.124, 8.053, 5.673], [4.523, 7.934, 2.164], [8.226, 4.927, 5.478], [5.038, 10.171, 11.309], [2.909, 8.393, 4.899], [4.554, 8.694, 8.318], [0.361, 6.527, 5.246], [4.803, 2.52, 2.901], [1.861, 9.805, 10.934]], "La": [[10.811, 1.711, 5.445], [9.716, 4.196, 1.723], [10.278, 1.298, 9.399], [6.623, 6.732, 11.098], [8.149, 9.324, 9.681], [2.44, 0.933, 8.524], [7.885, 4.285, 9.157]], "N": [[1.312, 2.628, 1.674], [7.022, 8.812, 7.482], [3.882, 0.628, 2.404], [4.764, 7.512, 4.138], [1.055, 8.436, 5.962], [4.088, 4.548, 6.815], [5.765, 1.376, 4.597], [7.137, 4.124, 7.02], [3.657, 3.917, 3.899], [10.122, 6.602, 1.088], [3.551, 1.806, 6.544], [6.867, 11.046, 10.872], [0.945, 7.885, 11.331], [2.45, 2.582, 10.27], [0.217, 11.216, 3.622], [2.331, 8.565, 2.845], [9.618, 9.307, 6.374], [2.987, 7.774, 9.153], [10.682, 7.836, 3.627], [3.608, 10.358, 4.613], [3.467, 11.22, 10.561], [1.393, 11.145, 1.053], [5.404, 2.524, 9.01], [1.735, 5.432, 1.142], [9.986, 5.814, 6.542], [5.713, 9.566, 1.818], [1.434, 5.426, 6.872], [4.456, 2.938, 0.899], [4.37, 7.373, 6.703], [11.188, 5.139, 9.826], [8.58, 5.543, 3.333]], "O": [[0.894, 10.408, 9.285], [8.721, 9.542, 3.039], [9.602, 1.916, 2.718], [2.861, 5.134, 9.816], [8.483, 11.283, 8.419], [6.34, 0.686, 7.217], [2.345, 6.322, 4.547], [3.527, 8.712, 0.374], [8.899, 3.112, 4.962], [6.776, 3.128, 2.771], [8.803, 0.271, 5.059], [7.12, 0.437, 2.513], [0.234, 5.399, 3.388], [1.037, 2.814, 7.478], [7.644, 4.844, 0.742], [8.202, 2.169, 9.981], [5.65, 5.196, 9.807], [6.693, 7.127, 2.146], [8.508, 6.795, 9.319], [4.46, 6.38, 0.871], [5.713, 8.737, 10.0], [0.127, 0.153, 7.065], [9.739, 11.301, 0.509], [9.829, 3.049, 7.96], [6.317, 10.017, 5.156], [3.928, 10.433, 7.647], [8.349, 8.612, 0.554], [10.807, 2.581, 11.281], [6.209, 5.101, 4.613], [10.4, 8.33, 8.766], [1.073, 3.169, 4.612], [7.794, 7.019, 5.618]]}}, "run_times": ["melt and quench on the learned potential PET-MAD-S 1.6 (with VASP's single points, to correct its pressure), 6 runs (99 to 104 atoms): 9,704 to 12,654 s each on 4 vCPUs (AMD EPYC).", "r²SCAN+rVV10 relaxation in VASP, 6 runs (99 to 104 atoms): 1,315 to 2,783 s each on 16 vCPUs (AMD EPYC).", "r²SCAN response to a field in VASP, 4 runs (99 to 104 atoms): 1,594 to 4,060 s each on 16 vCPUs (AMD EPYC, Intel Xeon).", "r²SCAN+rVV10 force constants in VASP, 4 runs (99 to 104 atoms): 678 to 1,474 s each on 16 vCPUs (AMD EPYC, Intel Xeon).", "r²SCAN+rVV10 elastic constants in VASP, 6 runs (99 to 104 atoms): 1,087 to 4,432 s each on 16 vCPUs (AMD EPYC, Intel Xeon).", "HSE06 levels in VASP, 4 runs (99 to 104 atoms): 518 to 917 s each on 16 vCPUs (AMD EPYC).", "r²SCAN optical spectrum in VASP, 4 runs (99 to 104 atoms): 1,206 to 1,908 s each on 16 vCPUs (AMD EPYC)."]}